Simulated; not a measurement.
{"formula": "LiV3O8", "space_group": "P2_1/m", "property": "the electronic and static permittivities, Born charges and optical vibrations at Γ", "method": {"name": "the dielectric response, starting from the crystal as relaxed in BLYP", "program": "our DFT code", "run_in": "BLYP", "as_run": ["Our DFT code calculated the response to a field and the vibrations at Γ by perturbation theory in BLYP, for the relaxed crystal."], "by_quantity": ["birefringence: BLYP, of the electrons alone, at long wavelengths; in size", "refractive index: BLYP, of the electrons alone, at long wavelengths"], "in_general": "Perturbation theory gives the electronic permittivity and, except in most magnets, the Born charges. Where it can't take the ground state's functional, another stands in. Harmonic vibrations give the ions' part. Against measurements, r²SCAN's electronic permittivity was typically 5% off (HSE06's 2%), at worst 31% high or 66% low, and the top frequency 3%. Across 120 crystals, r²SCAN's static permittivity was typically 4% off below 20, and 21% above. Our DFT code gives the electrons' response and force constants. A repeat uses VASP. Our own scripts take slopes where runs give only forces or Berry phases, impose symmetry and sum rules, find the modes, and apply Gonze and Lee's formulas."}, "notes": ["Our DFT code calculated the response to a field and the vibrations at Γ by perturbation theory in BLYP, for the relaxed crystal."], "caution": "Some of these results are doubtful; see the notes after them.", "structure": {"cell": {"a": 7.01, "b": 3.594, "c": 12.044, "beta": 104.69}, "sites": [["Li", "2e", 0.1782, 0.25, 0.1814], ["V", "2e", 0.6923, 0.25, 0.0366], ["V", "2e", 0.7274, 0.25, 0.3103], ["V", "2e", 0.8765, 0.25, 0.5839], ["O", "2e", 0.0494, 0.25, 0.4257], ["O", "2e", 0.1852, 0.25, 0.6751], ["O", "2e", 0.3962, 0.25, 0.962], ["O", "2e", 0.504, 0.25, 0.2321], ["O", "2e", 0.6823, 0.25, 0.4564], ["O", "2e", 0.7781, 0.25, 0.692], ["O", "2e", 0.8167, 0.25, 0.9386], ["O", "2e", 0.8584, 0.25, 0.1707]], "relaxed_in": "BLYP", "starting_structure": "a calculated one from the Materials Project"}, "values": {"electronic_permittivity": 5.35, "static_permittivity": null, "refractive_index": 2.313, "birefringence": 0.719, "lowest_optical_vibration_at_Γ_in_cm⁻¹": -109, "highest_vibration_at_Γ_without_the_longitudinal_shift_in_cm⁻¹": 1007, "highest_vibration_at_Γ_with_the_longitudinal_shift_in_cm⁻¹": 1010}, "notes_on_the_results": {"notes": ["Electronic permittivity ε∞, with the ions held: 6.87 along b, and from 3.62 to 5.56 in the plane of a and c, with a mean of 5.35. Well below the gap and above the vibrations, the mean gives a refractive index of 2.313, and the birefringence is 0.719.", "Born charges in e, as means over directions, with their range over an element's sites: Li +1.53, V +4.59 to +5.53, O −2.87 to −1.29.", "The static permittivity is too unsure to count as a result. A vibration at Γ is imaginary, at 109i cm⁻¹, so in BLYP the crystal would distort, unless zero-point motion or heat holds it. The ions' response holds only at a minimum. Moving the atoms along the vibration at 109i cm⁻¹ would lower the space group to P-1. From the electrons and the real vibrations alone, the static permittivity would be 98.6 along b, and from 10.1 to 39.5 in the plane of a and c, with a mean of 49.4.", "Optical vibrations at Γ, without the longitudinal shift, run from 109i to 1007 cm⁻¹, and number 69. Other imaginary ones lie at 109i cm⁻¹. The lowest one's kinetic energy is 94% Li, and the highest one's 74% O and 26% V. With the field that a long polar wave brings, the highest frequency in any direction is 1010 cm⁻¹."], "on_the_method": {"caveats": ["The static permittivity is too unsure to count as a result. A vibration at Γ is imaginary, at 109i cm⁻¹, so in BLYP the crystal would distort, unless zero-point motion or heat holds it.", "Other imaginary ones lie at 109i cm⁻¹."]}}, "run_times": {"this_calculation": ["Our DFT code, BLYP DFPT Γ-point phonons, permittivity and Born charges with their ground state (24 atoms, 60 k-points, further k-points of its own for the field's response): 66 s on 16 vCPUs (Intel Xeon)."]}}